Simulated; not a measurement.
{"formula": "CsLiPaTe3", "space_group": "P2_1/m", "property": "band gap", "method": {"name": "HSE06, without phonons or spin–orbit coupling", "program": "dft", "known_error": "We have no test on such magnets, and in our tests on four magnetic dioxides of actinides HSE06 missed the measured gap by 0.3 eV on average."}, "notes": ["Whether the gap is direct is judged in the zone of the magnetic cell, which is twice as large as the crystal's primitive cell and folds its bands.", "Spin–orbit coupling, which is left out, splits a partly filled f shell, and may change this gap markedly.", "The remaining notes are on the crystal's structure and ground state.", "Few compounds of Pa have been made, so a missing competing phase is likelier than usual.", "A partly filled 5f shell has several states in r²SCAN, and a calculation can end in one that is up to 0.1 eV per atom above the lowest, with another gap and another ranking of the magnetic orders.", "r²SCAN+rVV10 can choose the wrong magnetic order, or give one to a crystal that really has none."], "caution": "The crystal's structure or ground state is in some doubt; see the notes after the results.", "structure": {"cell": {"a": 10, "b": 4.583, "c": 10.658, "beta": 109.04}, "sites": [["Cs", "2e", 0.2165, 0.25, 0.2628], ["Li", "2e", 0.079, 0.25, 0.5987], ["Pa", "2e", 0.6837, 0.25, 0.1526], ["Te", "2e", 0.1197, 0.25, 0.8729], ["Te", "2e", 0.53, 0.25, 0.8437], ["Te", "2e", 0.7909, 0.25, 0.4503]], "relaxed_in": "r²SCAN+rVV10", "starting_structure": "a calculated one from the Alexandria database"}, "values": {"band_gap_eV": 2.17, "gap_type": "direct", "least_direct_gap_eV": 2.17, "band_gap_with_spin_orbit_eV": null}, "ground_state": {"method": "r²SCAN+rVV10", "program": "dft", "energy_above_hull_meV_per_atom": 5, "band_gap_eV": 0.76, "band_gap_with_spin_orbit_eV": 0.58, "magnetic_order": "antiferromagnetic"}, "notes_on_the_results": {"notes": ["HSE06 with spin–orbit coupling isn't set up here for magnets. The change that the coupling makes in r²SCAN+rVV10 would leave a gap of 1.99 eV, but what it does to this partly filled shell there needn't hold in HSE06.", "The remaining notes are on the crystal's structure and ground state.", "The ground state's moments on protactinium are the spins alone, without the orbital moments that spin–orbit coupling brings. The real moments on protactinium, and their order, may be quite different, or they may vanish.", "The ground state's band edges weren't searched for again with spin–orbit coupling, so its gap with that may be too wide."]}, "run_times": {"this_property": ["HSE06 single point with band energies, 2 runs (24 atoms, 8 k-points, bands at 4 k-points, spin-polarised): 28 to 33 min each on 32 vCPUs (Intel Xeon).", "PBEsol+U single point, 2 runs (24 atoms, 4 k-points, spin-polarised): 59 s to 9.3 min each on 4 vCPUs (Intel Xeon).", "PBEsol+U search for the lowest filling of the orbitals (24 atoms, 4 k-points, spin-polarised, light settings): 8.8 min on 4 vCPUs (Intel Xeon).", "Together these used 34 vCPU-hours."]}}